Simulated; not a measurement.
{"formula": "RbI3", "space_group": "Pnma", "property": "point defect", "of": {"defect": "O on I's site", "site": ["I", "4c", 0.3428, 0.25, 0.3468]}, "method": {"name": "DD-RSH-CAM supercell at one k-point, with the atoms held where r²SCAN+rVV10 left them after a search in PBEsol, and corrected for its size", "program": "VASP 6.6.1, with our DFT code for the band gap and the permittivities, and pydefect 0.10.1 for the correction", "known_error": "Four deep acceptors' levels were 0.4 to 1.2 eV deeper than measured."}, "notes": ["Charges from +1 to −1 were calculated, in a supercell of 48 atoms whose images lie 9.7 Å apart. There, at one mean-value k-point, away from Γ, VASP relaxed 15 defect structures with PBEsol, and then, with r²SCAN+rVV10, the best at each charge that the defect held. A relaxation stops, often at its first step in the second functional, once it is predicted to gain under 4 meV more in the first or 8 meV in the second, and that gain is counted. One that runs out of steps may have up to 50 meV left. The size correction (after Kumagai and Oba) uses a static permittivity of 4.9 to 10.8 by axis. Of three sites it is on the one that is lowest at a charge of −1, by 0.23 and 0.27 eV in PBEsol. Its other charges were started only there, and on another site its levels may differ.", "The exact exchange is cut off at 7.9 Å, the radius of a sphere of the supercell's volume, but the nearest images lie only 9.7 Å apart. A bond's or an ion's electrons spread over an Å or two, so they partly exchange with their own copies, which lowers the valence band, and can put a level in DD-RSH-CAM too high in the gap by perhaps 0.2 eV.", "The remaining notes are on the crystal's structure and ground state.", "The gap of a halide in r²SCAN+rVV10 is typically 25 to 35% too narrow, by our tests.", "With spin–orbit coupling a gap in r²SCAN+rVV10 is usually too narrow, so it needn't be nearer the real one than the gap without."], "caution": "Some of these results are doubtful; see the notes after them.", "structure": {"cell": {"a": 10.742, "b": 6.556, "c": 9.73}, "sites": [["Rb", "4c", 0.1695, 0.25, 0.0272], ["I", "4c", 0.1253, 0.25, 0.5443], ["I", "4c", 0.3428, 0.25, 0.3468], ["I", "4c", 0.4228, 0.25, 0.7625]], "relaxed_in": "r²SCAN+rVV10", "starting_structure": "a calculated one from the Materials Project"}, "values": {"stable_charges": null, "transition_levels": null}, "ground_state": {"method": "r²SCAN+rVV10", "program": "our DFT code", "energy_above_hull_meV_per_atom": 0, "magnetic_order": "none"}, "notes_on_the_results": {"notes": ["VASP then ran DD-RSH-CAM on three of the defect's structures and on the perfect cell, with the atoms held. Those are the states that were stable in r²SCAN or might become so, and the hybrid hasn't tested any other charge. The valence-band top is the perfect cell's highest level, moved by r²SCAN's step from its k-point to the true top, and the gap of 3.4 eV is DD-RSH-CAM's by our DFT code. These values leave out spin–orbit coupling, which narrows the ground state's gap by 0.15 eV. DD-RSH-CAM's share of exact exchange falls from 100% at short range to 22% at long range, which is the inverse of the crystal's electronic permittivity, and is half way between at 0.4 Å.", "Its levels in DD-RSH-CAM aren't settled, since the exact exchange reaches too far for a supercell of this shape.", "Counting from the valence-band top, the study from r²SCAN+rVV10's energies, in HSE06's gap of 2.6 eV, has (+1/0) at 1.00 eV; (0/−1) at 1.10 eV. That puts (+1/0) 1.58 eV and (0/−1) 1.48 eV below HSE06's conduction-band bottom.", "These further numbers aren't settled. By DD-RSH-CAM's own states, at +1, 0 and −1, (+1/0) lies 1.64 eV above the valence-band top, and (0/−1) lies 1.65 eV below the conduction-band bottom."]}, "run_times": {"this_property": ["Our DFT code, r²SCAN DFPT permittivity and Born charges with their ground state (16 atoms, 24 k-points, further k-points of its own for the field's response): 27 s on 16 vCPUs (AMD EPYC).", "Our DFT code, RPA@r²SCAN dielectric matrix at one q-point with its ground state (16 atoms, 2 k-points, 2,859 empty bands, 100 eV screening cutoff): 5.1 min on 16 vCPUs (Intel Xeon).", "Our DFT code, DD-RSH-CAM single point (16 atoms, 16 k-points): 2.8 min on 32 vCPUs (Intel Xeon).", "Our DFT code, DD-RSH-CAM's screened stand-in single point with band energies (16 atoms, 16 k-points, bands at 3 k-points): 5.9 min on 32 vCPUs (Intel Xeon).", "Our DFT code, r²SCAN single point, 2 runs (16 atoms): 20 s (16 k-points) and 33 s (60 k-points) on 4 vCPUs (AMD EPYC).", "Our DFT code, r²SCAN single point with band energies, 3 runs (16 atoms, 16 k-points): from 17 s (bands at 27 k-points) to 28 s (bands at 54 k-points) on 16 vCPUs (AMD EPYC), summing to 71 s.", "Our DFT code, r²SCAN single point with band energies (16 atoms, 16 k-points, bands at 4 k-points): 17 s on 4 vCPUs (AMD EPYC).", "Our DFT code, HSE06 single point with band energies (16 atoms, 16 k-points, bands at 3 k-points): 3.0 min on 32 vCPUs (AMD EPYC).", "Our DFT code, r²SCAN single point with band energies (16 atoms, 45 k-points, bands at 4 k-points): 22 s on 4 vCPUs (AMD EPYC).", "Our DFT code, r²SCAN DFPT Γ-point phonons, permittivity and Born charges with their ground state (16 atoms, 24 k-points, further k-points of its own for the field's response): 46 s on 16 vCPUs (AMD EPYC).", "pydefect, finite-size charge corrections, 39 runs: 2 to 5 s each on 4 vCPUs, summing to 2.2 min.", "Its runs, timed or not, include those on the perfect crystal, and the semilocal search for the defect's structures."]}}